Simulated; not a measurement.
{"series": "One layer on BiTeBr (Te–Bi–Br from the bottom), parallel, on a common lattice", "what_changes": "the upper layer", "about": "These values are gathered from the members' own records, and the series may have further members that aren't given here. A pair of members is compared in the methods that have both. The methods disagree on it if two put it in opposite orders, each by more than any stated margin, and it's otherwise too close to tell if one is within that margin. Signs are counted likewise. A percentage is null where the mean size is within the margin. Agreement between methods doesn't show that they're right.", "quantities": [{"quantity": "the barrier to sliding out of the lower hollow, in meV per cell"}, {"quantity": "the binding energy, in meV/Å²"}, {"quantity": "the spacing in the lower hollow, in Å", "methods_and_checks": ["Plane-wave PAW DFT in VASP, for free-standing layers with static nuclei, each in its method's own structure. Any values in HSE06 or the RPA are instead single points on the r²SCAN+rVV10 structures. Each layer's type of structure is assumed, and it may never have been made in that form. r²SCAN+rVV10's steps are 10% off measured ones in bilayers and 20% in thicker stacks, for BN and dichalcogenides. It puts MoS₂'s above those of WS₂, MoSe₂ and WSe₂, where the one study of all four puts it lowest. Barriers, binding energies and gaps weren't checked against measurements, and the one wall's width that was is 51% too large. "], "members": [{"member": "BiTeBr (Br–Bi–Te from the bottom)", "r²SCAN+rVV10": 2.986, "LDA": 2.756}, {"member": "BiTeBr (Te–Bi–Br from the bottom)", "note": "Its HSE06 values are at 380 eV and 9×9 k-points, which is finer than in most cases.", "r²SCAN+rVV10": 3.141, "LDA": 2.851}], "agreement": {"margin": 0.005, "all methods": {"on_each_member's_sign": {"agree": 2, "disagree": 0}, "on_each_pair's_order": {"agree": 1, "disagree": 0}}, "LDA against r²SCAN+rVV10": {"on_each_member's_sign": {"agree": 2, "disagree": 0}, "on_each_pair's_order": {"agree": 1, "disagree": 0}, "mean_difference": -0.26, "mean_absolute_difference_as_percent_of_the_mean_size": 8.5, "mean_absolute_difference_in_changes_between_members_as_percent_of_their_mean_size": 38.7}}}, {"quantity": "the gap in the hollow that is lower in r²SCAN+rVV10, in eV", "methods_and_checks": ["Plane-wave PAW DFT in VASP, for free-standing layers with static nuclei, each in its method's own structure. Any values in HSE06 or the RPA are instead single points on the r²SCAN+rVV10 structures. Each layer's type of structure is assumed, and it may never have been made in that form. r²SCAN+rVV10's steps are 10% off measured ones in bilayers and 20% in thicker stacks, for BN and dichalcogenides. It puts MoS₂'s above those of WS₂, MoSe₂ and WSe₂, where the one study of all four puts it lowest. Barriers, binding energies and gaps weren't checked against measurements, and the one wall's width that was is 51% too large. "], "members": [{"member": "BiTeBr (Br–Bi–Te from the bottom)", "r²SCAN+rVV10": 1.84, "LDA": 1.441, "HSE06": 2.13}, {"member": "BiTeBr (Te–Bi–Br from the bottom)", "note": "Its HSE06 values are at 380 eV and 9×9 k-points, which is finer than in most cases.", "r²SCAN+rVV10": 1.196, "LDA": 1.007, "HSE06": 1.416}], "agreement": {"margin": 0.02, "all methods": {"on_each_member's_sign": {"agree": 2, "disagree": 0}, "on_each_pair's_order": {"agree": 1, "disagree": 0}}, "LDA against r²SCAN+rVV10": {"on_each_member's_sign": {"agree": 2, "disagree": 0}, "on_each_pair's_order": {"agree": 1, "disagree": 0}, "mean_difference": -0.294, "mean_absolute_difference_as_percent_of_the_mean_size": 19.4, "mean_absolute_difference_in_changes_between_members_as_percent_of_their_mean_size": 32.6}, "HSE06 against r²SCAN+rVV10": {"on_each_member's_sign": {"agree": 2, "disagree": 0}, "on_each_pair's_order": {"agree": 1, "disagree": 0}, "mean_difference": 0.255, "mean_absolute_difference_as_percent_of_the_mean_size": 16.8, "mean_absolute_difference_in_changes_between_members_as_percent_of_their_mean_size": 10.9}}}]}